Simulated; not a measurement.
{"formula": "C2H12Cl4N4O2OsS2", "space_group": "P-4", "property": "Bader charges", "method": {"name": "r²SCAN+rVV10, with Bader's analysis of the density", "program": "our DFT code", "known_error": "In our tests on over 100 crystals, our DFT code's and VASP's mean charges of an element differed by 0.01 e in the median, and by about 0.3 e at most, in perchlorates, where our DFT code's match a calculation with all the electrons."}, "notes": ["Sites are numbered by element in the order of the structure's list, and are given only where an element's atoms differ by 0.05 e or more.", "A Bader charge is not an oxidation state: in a salt it's usually smaller, and in an alloy it also counts how the atoms share the space.", "Our own script averages the atoms' charges, and gives any maximum of the density on a bond between two like atoms of a non-metal or metalloid to those atoms.", "The values leave out spin–orbit coupling.", "The remaining notes are on the crystal's structure and ground state.", "Without a U, the gap in r²SCAN+rVV10 of a compound with moments on an open d shell can be several times too narrow.", "The magnetic orders were compared without spin–orbit coupling, which is strong on Os, and can change which is lowest.", "r²SCAN+rVV10 can choose the wrong magnetic order, or give one to a crystal that really has none."], "values": {"mean_charges_e": {"Os": 1.3, "C": 1.16, "O": -1.24, "N": -1.31, "H": 0.54, "S": -0.03, "Cl": -0.57}, "charges_of_unlike_sites_e": {"H1": 0.47, "H2": 0.49, "H3": 0.6, "H4": 0.54, "H5": 0.48, "H6": 0.64, "Cl1": -0.61, "Cl2": -0.53}, "mean_basin_volumes_Å3": {"Os": 14.2, "C": 5.7, "O": 18.1, "N": 15.7, "H": 2.6, "S": 22.8, "Cl": 29.5}}, "structure": {"cell": {"a": 8.356, "c": 9.19}, "sites": [["Os", "2g", 0, 0.5, 0.173], ["C", "4h", 0.0431, 0.3167, 0.8478], ["O", "4h", 0.2856, 0.4425, 0.5434], ["N", "4h", 0.0288, 0.7553, 0.7377], ["N", "4h", 0.178, 0.3945, 0.83], ["H", "4h", 0.0248, 0.2362, 0.6393], ["H", "4h", 0.1377, 0.8065, 0.7502], ["H", "4h", 0.1984, 0.4235, 0.4758], ["H", "4h", 0.2286, 0.4074, 0.7283], ["H", "4h", 0.2383, 0.4334, 0.9188], ["H", "4h", 0.3709, 0.6272, 0.4882], ["S", "4h", 0.0474, 0.7065, 0.0186], ["Cl", "4h", 0.0333, 0.698, 0.367], ["Cl", "4h", 0.2759, 0.4439, 0.1822]], "relaxed_in": "r²SCAN+rVV10", "starting_structure": "a calculated one from the Materials Cloud three-dimensional crystals database, as copied in the data set Massive Atomic Diversity"}, "ground_state": {"method": "r²SCAN+rVV10", "program": "our DFT code", "energy_above_hull_meV_per_atom": 126, "magnetic_order": "antiferromagnetic"}, "run_times": {"this_property": ["Our DFT code, r²SCAN+rVV10 single point with Bader charges (54 atoms, 64 k-points, spin-polarised): 1.7 min on 16 vCPUs (AMD EPYC)."]}}